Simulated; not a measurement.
{"material": "amorphous Al₀.₈Ca₀.₂O₁.₂N₀.₁₃ on GaN", "family": "amorphous insulators on GaN and silicon carbide", "design": {"channel": "GaN", "host": "Al", "guest": "Ca", "share": 0.2, "nitrogen": 0.1}, "what": "one periodic stack of amorphous Al₀.₈Ca₀.₂O₁.₂N₀.₁₃ and GaN(0001), with two interfaces", "formula": "Al44Ca11Ga120H18N128O74", "method": "Quenched from the melt with the learned potential PET-MAD, and partly relaxed in r²SCAN with the channel's inner planes held. The barriers use this stack's line-up, HSE06 edges for the channel, and dielectric-dependent PBE0 edges for the vibrating glass. The channel is two mirrored halves, whose backs are capped with hydrogen and face each other across a gap.", "check_against_measurements": {"summary": "Barriers for holes were compared with 18 photoemission values from three groups, mostly of simple oxides on GaN. A change of insulator within one group's values was 0.63 eV off, against 1.03 eV for predicting no change, but among the metal oxides alone it was hardly better than predicting no change. Barriers for electrons failed the same check (1.6 eV off, no better than no change), and oxynitrides, the interface's own dipole and the other properties are unchecked.", "properties": {"barrier for holes": {"bar": "missed, with an error in a change of 0.63 eV, where 0.5 was allowed and predicting no change gives 1.03", "least_change_taken_as_resolved": "0.65 eV"}}, "failed": {"barrier for electrons": "an error in a change of 1.63 eV, against a bar of 0.50 and 1.60 for predicting no change"}}, "known_limit": "Against 12 measured cases on GaN and SiC, ten of this method's conduction edges were within about 0.8 eV, as often high as low. MgO's was about 3 eV too low, and that of an oxide of Al and Ti 1.5 eV too high. So a change in the barrier for electrons between insulators was no better than predicting none.", "caveats": ["By our own rule, a cell is partly crystallised if its cations' strongest Bragg peak is over half a perfect crystal's. Glassy ones have 0.15 to 0.4 of it, and some lie between.", "The hybrid's gaps of these glasses can miss those of real films by about 2 eV either way. Silica's is 9.9 eV against a measured 8.9 (Afanas'ev and Stesmans, 2000), and MgO's barriers on GaN are 2.3 eV for holes and 0.1 for electrons, against a measured 1.2 and 2.8 (Supardan and colleagues, 2019)."], "against_photoemission": "This very pair wasn't compared. In the check's Al₂O₃ on GaN, the insulator's conduction edge over the channel's valence edge is 0.13 eV above the median of 3 series of measurements (whose values span 0.8 eV), and the barrier for holes is within 0.1 eV of the median of 2 series of measurements (whose values span 0.8 eV). Nitrogen moves the valence edge, and this design may miss by another amount.", "quench_ps": 13.8, "partly_crystallised": false, "strongest_bragg_peak_of_the_cations": 0.199, "barriers_ev": {"electrons": 2.428, "holes": 0.554}, "r2scan_gap_at_one_k_point_ev": 0.615, "largest_force_left_ev_angstrom": 0.059, "structure_from_learned_potential": {"lattice_angstrom": [[9.567, 5.524, 0.0], [-9.567, 5.524, 0.0], [0.0, 0.0, 47.601]], "sites_fractional": [["Ga", 0.0005, 0.5002, 0.5849], ["Ga", 0.1718, 0.8352, 0.5903], ["Ga", 0.005, 0.0077, 0.5899], ["Ga", 0.1762, 0.3429, 0.5879], ["Ga", 0.3376, 0.6727, 0.5906], ["Ga", 0.3337, 0.1679, 0.5887], ["Ga", 0.5006, 0.5021, 0.5885], ["Ga", 0.6705, 0.8332, 0.5908], ["Ga", 0.5071, 0.0022, 0.5898], ["Ga", 0.6642, 0.3331, 0.5862], ["Ga", 0.8359, 0.6678, 0.5874], ["Ga", 0.838, 0.1688, 0.5909], ["N", 0.1695, 0.6697, 0.5755], ["N", 0.3372, 0.0008, 0.5767], ["N", 0.1711, 0.1728, 0.5751], ["N", 0.3381, 0.5085, 0.5751], ["N", 0.5051, 0.8346, 0.5763], ["N", 0.4989, 0.3345, 0.5746], ["N", 0.6696, 0.6682, 0.5754], ["N", 0.8346, 0.0008, 0.5766], ["N", 0.6719, 0.1686, 0.5764], ["N", 0.833, 0.5002, 0.5742], ["N", 0.0054, 0.8377, 0.5776], ["N", 0.0032, 0.3336, 0.5756], ["Ga", 0.1683, 0.6681, 0.5346], ["Ga", 0.334, 0.0, 0.5352], ["Ga", 0.1673, 0.1674, 0.5345], ["Ga", 0.3339, 0.5015, 0.5345], ["Ga", 0.5008, 0.833, 0.5353], ["Ga", 0.4991, 0.3335, 0.5342], ["Ga", 0.6665, 0.6672, 0.5347], ["Ga", 0.8331, 0.9997, 0.5355], ["Ga", 0.6675, 0.1661, 0.5349], ["Ga", 0.8328, 0.5001, 0.5336], ["Ga", 0.0014, 0.8346, 0.5353], ["Ga", 1.0, 0.332, 0.5345], ["N", 0.0, 0.5, 0.5214], ["N", 0.1667, 0.8333, 0.5214], ["N", 0.0, 0.0, 0.5214], ["N", 0.1667, 0.3333, 0.5214], ["N", 0.3333, 0.6667, 0.5214], ["N", 0.3333, 0.1667, 0.5214], ["N", 0.5, 0.5, 0.5214], ["N", 0.6667, 0.8333, 0.5214], ["N", 0.5, 0.0, 0.5214], ["N", 0.6667, 0.3333, 0.5214], ["N", 0.8333, 0.6667, 0.5214], ["N", 0.8333, 0.1667, 0.5214], ["Ga", 0.0, 0.5, 0.4803], ["Ga", 0.1667, 0.8333, 0.4803], ["Ga", 0.0, 0.0, 0.4803], ["Ga", 0.1667, 0.3333, 0.4803], ["Ga", 0.3333, 0.6667, 0.4803], ["Ga", 0.3333, 0.1667, 0.4803], ["Ga", 0.5, 0.5, 0.4803], ["Ga", 0.6667, 0.8333, 0.4803], ["Ga", 0.5, 0.0, 0.4803], ["Ga", 0.6667, 0.3333, 0.4803], ["Ga", 0.8333, 0.6667, 0.4803], ["Ga", 0.8333, 0.1667, 0.4803], ["N", 0.1667, 0.6667, 0.4669], ["N", 0.3333, 1.0, 0.4669], ["N", 0.1667, 0.1667, 0.4669], ["N", 0.3333, 0.5, 0.4669], ["N", 0.5, 0.8333, 0.4669], ["N", 0.5, 0.3333, 0.4669], ["N", 0.6667, 0.6667, 0.4669], ["N", 0.8333, 1.0, 0.4669], ["N", 0.6667, 0.1667, 0.4669], ["N", 0.8333, 0.5, 0.4669], ["N", 0.0, 0.8333, 0.4669], ["N", 1.0, 0.3333, 0.4669], ["Ga", 0.1667, 0.6667, 0.4258], ["Ga", 0.3333, 1.0, 0.4258], ["Ga", 0.1667, 0.1667, 0.4258], ["Ga", 0.3333, 0.5, 0.4258], ["Ga", 0.5, 0.8333, 0.4258], ["Ga", 0.5, 0.3333, 0.4258], ["Ga", 0.6667, 0.6667, 0.4258], ["Ga", 0.8333, 1.0, 0.4258], ["Ga", 0.6667, 0.1667, 0.4258], ["Ga", 0.8333, 0.5, 0.4258], ["Ga", 0.0, 0.8333, 0.4258], ["Ga", 1.0, 0.3333, 0.4258], ["N", 0.0, 0.5, 0.4123], ["N", 0.1667, 0.8333, 0.4123], ["N", 0.0, 0.0, 0.4123], ["N", 0.1667, 0.3333, 0.4123], ["N", 0.3333, 0.6667, 0.4123], ["N", 0.3333, 0.1667, 0.4123], ["N", 0.5, 0.5, 0.4123], ["N", 0.6667, 0.8333, 0.4123], ["N", 0.5, 0.0, 0.4123], ["N", 0.6667, 0.3333, 0.4123], ["N", 0.8333, 0.6667, 0.4123], ["N", 0.8333, 0.1667, 0.4123], ["Ga", 0.0, 0.5, 0.3712], ["Ga", 0.1667, 0.8333, 0.3712], ["Ga", 0.0, 0.0, 0.3712], ["Ga", 0.1667, 0.3333, 0.3712], ["Ga", 0.3333, 0.6667, 0.3712], ["Ga", 0.3333, 0.1667, 0.3712], ["Ga", 0.5, 0.5, 0.3712], ["Ga", 0.6667, 0.8333, 0.3712], ["Ga", 0.5, 0.0, 0.3712], ["Ga", 0.6667, 0.3333, 0.3712], ["Ga", 0.8333, 0.6667, 0.3712], ["Ga", 0.8333, 0.1667, 0.3712], ["N", 0.1667, 0.6667, 0.3577], ["N", 0.3333, 1.0, 0.3577], ["N", 0.1667, 0.1667, 0.3577], ["N", 0.3333, 0.5, 0.3577], ["N", 0.5, 0.8333, 0.3577], ["N", 0.5, 0.3333, 0.3577], ["N", 0.6667, 0.6667, 0.3577], ["N", 0.8333, 1.0, 0.3577], ["N", 0.6667, 0.1667, 0.3577], ["N", 0.8333, 0.5, 0.3577], ["N", 0.0, 0.8333, 0.3577], ["N", 1.0, 0.3333, 0.3577], ["H", 0.3333, 1.0, 0.3363], ["H", 0.1667, 0.1667, 0.3363], ["H", 0.3333, 0.5, 0.3363], ["H", 0.5, 0.8333, 0.3363], ["H", 0.6667, 0.6667, 0.3363], ["H", 0.6667, 0.1667, 0.3363], ["H", 0.8333, 0.5, 0.3363], ["H", 0.0, 0.8333, 0.3363], ["H", 1.0, 0.3333, 0.3363], ["Ga", 0.0018, 0.503, 0.008], ["Ga", 0.1726, 0.8402, 0.9977], ["Ga", 0.0088, 0.0037, 0.0001], ["Ga", 0.1687, 0.3332, 0.9996], ["Ga", 0.3353, 0.6675, 0.9976], ["Ga", 0.3408, 0.1679, 0.9983], ["Ga", 0.5005, 0.5046, 0.002], ["Ga", 0.6725, 0.8471, 0.9952], ["Ga", 0.5051, 0.0056, 0.9986], ["Ga", 0.6653, 0.3349, 0.9971], ["Ga", 0.8339, 0.6711, 0.0008], ["Ga", 0.8362, 0.1751, 0.0045], ["N", 0.1703, 0.6713, 0.0125], ["N", 0.338, 0.0013, 0.0134], ["N", 0.1747, 0.1705, 0.0133], ["N", 0.3323, 0.5019, 0.0137], ["N", 0.5021, 0.8358, 0.0111], ["N", 0.5032, 0.3373, 0.0131], ["N", 0.6675, 0.6773, 0.0127], ["N", 0.8397, 0.0054, 0.0128], ["N", 0.6664, 0.1736, 0.0144], ["N", 0.8318, 0.4996, 0.0129], ["N", 0.0035, 0.8341, 0.0132], ["N", 0.0079, 0.3396, 0.0156], ["Ga", 0.1702, 0.6703, 0.0548], ["Ga", 0.3344, 0.0005, 0.054], ["Ga", 0.1685, 0.1672, 0.0542], ["Ga", 0.3328, 0.5003, 0.0544], ["Ga", 0.5013, 0.8341, 0.0531], ["Ga", 0.5, 0.3329, 0.0542], ["Ga", 0.6665, 0.6692, 0.054], ["Ga", 0.8336, 0.9987, 0.0542], ["Ga", 0.6649, 0.1676, 0.0549], ["Ga", 0.8302, 0.499, 0.0551], ["Ga", 0.0012, 0.8337, 0.0542], ["Ga", 0.0018, 0.3328, 0.0564], ["N", 0.0, 0.5, 0.068], ["N", 0.1667, 0.8333, 0.068], ["N", 0.0, 0.0, 0.068], ["N", 0.1667, 0.3333, 0.068], ["N", 0.3333, 0.6667, 0.068], ["N", 0.3333, 0.1667, 0.068], ["N", 0.5, 0.5, 0.068], ["N", 0.6667, 0.8333, 0.068], ["N", 0.5, 0.0, 0.068], ["N", 0.6667, 0.3333, 0.068], ["N", 0.8333, 0.6667, 0.068], ["N", 0.8333, 0.1667, 0.068], ["Ga", 0.0, 0.5, 0.1091], ["Ga", 0.1667, 0.8333, 0.1091], ["Ga", 0.0, 0.0, 0.1091], ["Ga", 0.1667, 0.3333, 0.1091], ["Ga", 0.3333, 0.6667, 0.1091], ["Ga", 0.3333, 0.1667, 0.1091], ["Ga", 0.5, 0.5, 0.1091], ["Ga", 0.6667, 0.8333, 0.1091], ["Ga", 0.5, 0.0, 0.1091], ["Ga", 0.6667, 0.3333, 0.1091], ["Ga", 0.8333, 0.6667, 0.1091], ["Ga", 0.8333, 0.1667, 0.1091], ["N", 0.1667, 0.6667, 0.1226], ["N", 0.3333, 1.0, 0.1226], ["N", 0.1667, 0.1667, 0.1226], ["N", 0.3333, 0.5, 0.1226], ["N", 0.5, 0.8333, 0.1226], ["N", 0.5, 0.3333, 0.1226], ["N", 0.6667, 0.6667, 0.1226], ["N", 0.8333, 1.0, 0.1226], ["N", 0.6667, 0.1667, 0.1226], ["N", 0.8333, 0.5, 0.1226], ["N", 0.0, 0.8333, 0.1226], ["N", 1.0, 0.3333, 0.1226], ["Ga", 0.1667, 0.6667, 0.1637], ["Ga", 0.3333, 1.0, 0.1637], ["Ga", 0.1667, 0.1667, 0.1637], ["Ga", 0.3333, 0.5, 0.1637], ["Ga", 0.5, 0.8333, 0.1637], ["Ga", 0.5, 0.3333, 0.1637], ["Ga", 0.6667, 0.6667, 0.1637], ["Ga", 0.8333, 1.0, 0.1637], ["Ga", 0.6667, 0.1667, 0.1637], ["Ga", 0.8333, 0.5, 0.1637], ["Ga", 0.0, 0.8333, 0.1637], ["Ga", 1.0, 0.3333, 0.1637], ["N", 0.0, 0.5, 0.1771], ["N", 0.1667, 0.8333, 0.1771], ["N", 0.0, 0.0, 0.1771], ["N", 0.1667, 0.3333, 0.1771], ["N", 0.3333, 0.6667, 0.1771], ["N", 0.3333, 0.1667, 0.1771], ["N", 0.5, 0.5, 0.1771], ["N", 0.6667, 0.8333, 0.1771], ["N", 0.5, 0.0, 0.1771], ["N", 0.6667, 0.3333, 0.1771], ["N", 0.8333, 0.6667, 0.1771], ["N", 0.8333, 0.1667, 0.1771], ["Ga", 0.0, 0.5, 0.2182], ["Ga", 0.1667, 0.8333, 0.2182], ["Ga", 0.0, 0.0, 0.2182], ["Ga", 0.1667, 0.3333, 0.2182], ["Ga", 0.3333, 0.6667, 0.2182], ["Ga", 0.3333, 0.1667, 0.2182], ["Ga", 0.5, 0.5, 0.2182], ["Ga", 0.6667, 0.8333, 0.2182], ["Ga", 0.5, 0.0, 0.2182], ["Ga", 0.6667, 0.3333, 0.2182], ["Ga", 0.8333, 0.6667, 0.2182], ["Ga", 0.8333, 0.1667, 0.2182], ["N", 0.1667, 0.6667, 0.2317], ["N", 0.3333, 1.0, 0.2317], ["N", 0.1667, 0.1667, 0.2317], ["N", 0.3333, 0.5, 0.2317], ["N", 0.5, 0.8333, 0.2317], ["N", 0.5, 0.3333, 0.2317], ["N", 0.6667, 0.6667, 0.2317], ["N", 0.8333, 1.0, 0.2317], ["N", 0.6667, 0.1667, 0.2317], ["N", 0.8333, 0.5, 0.2317], ["N", 0.0, 0.8333, 0.2317], ["N", 1.0, 0.3333, 0.2317], ["H", 0.3333, 1.0, 0.2531], ["H", 0.1667, 0.1667, 0.2531], ["H", 0.3333, 0.5, 0.2531], ["H", 0.5, 0.8333, 0.2531], ["H", 0.6667, 0.6667, 0.2531], ["H", 0.6667, 0.1667, 0.2531], ["H", 0.8333, 0.5, 0.2531], ["H", 0.0, 0.8333, 0.2531], ["H", 1.0, 0.3333, 0.2531], ["Al", 0.3238, 0.9839, 0.8341], ["Al", 0.1149, 0.0586, 0.7316], ["Al", 0.1206, 0.0097, 0.8882], ["O", 0.6768, 0.4065, 0.724], ["Al", 0.6651, 0.4424, 0.6894], ["O", 0.4001, 0.2164, 0.7677], ["O", 0.0376, 0.0561, 0.6268], ["O", 0.4086, 0.6063, 0.8599], ["O", 0.6317, 0.1601, 0.7801], ["O", 0.9303, 0.4526, 0.8235], ["N", 0.9273, 0.1392, 0.9258], ["O", 0.3991, 0.5684, 0.68], ["Al", 0.141, 0.6337, 0.6407], ["Al", 0.348, 0.5228, 0.6443], ["Al", 0.4617, 0.093, 0.7688], ["Al", 0.811, 0.8836, 0.8579], ["Al", 0.7681, 0.8699, 0.7956], ["O", 0.3922, 0.0515, 0.9153], ["O", 0.6463, 0.8268, 0.6954], ["O", 0.356, 0.9639, 0.7941], ["Al", 0.3272, 0.4821, 0.9481], ["O", 0.373, 0.903, 0.68], ["Al", 0.5655, 0.6468, 0.6957], ["O", 0.352, 0.4971, 0.9123], ["Al", 0.7329, 0.0793, 0.945], ["O", 0.6332, 0.3489, 0.9569], ["Ca", 0.6928, 0.9928, 0.6587], ["O", 0.6718, 0.6148, 0.9168], ["Al", 0.3708, 0.4531, 0.8789], ["O", 0.6747, 0.6854, 0.7893], ["O", 0.562, 0.0466, 0.9614], ["O", 0.0928, 0.3157, 0.8334], ["Ca", 0.9829, 0.6588, 0.855], ["O", 0.6603, 0.3535, 0.6254], ["Al", 0.0908, 0.1544, 0.9407], ["Al", 0.5276, 0.162, 0.9405], ["O", 0.1383, 0.8537, 0.8185], ["O", 0.1933, 0.8178, 0.6305], ["O", 0.6927, 0.1889, 0.9196], ["O", 0.5326, 0.4495, 0.8731], ["O", 0.4798, 0.0617, 0.7328], ["O", 0.234, 0.0567, 0.7068], ["O", 0.7, 0.9011, 0.9565], ["Al", 0.0148, 0.3989, 0.8494], ["O", 0.0716, 0.1961, 0.6739], ["O", 0.5058, 0.3214, 0.6756], ["O", 0.8975, 0.2669, 0.8752], ["O", 0.3637, 0.8616, 0.8512], ["O", 0.3461, 0.4241, 0.7857], ["Al", 0.3658, 0.2869, 0.7972], ["O", 0.0768, 0.6757, 0.7762], ["O", 0.7877, 0.0936, 0.7045], ["O", 0.6782, 0.6054, 0.6763], ["O", 0.2207, 0.8158, 0.7287], ["Al", 0.8234, 0.4867, 0.6382], ["Al", 0.9859, 0.4951, 0.7885], ["O", 0.8254, 0.4321, 0.7715], ["N", 0.8074, 0.4732, 0.8816], ["O", 0.7372, 0.8826, 0.7551], ["O", 0.9834, 0.5159, 0.6241], ["O", 0.8226, 0.4558, 0.6742], ["N", 0.4964, 0.5007, 0.6287], ["O", 0.9431, 0.9562, 0.8015], ["O", 0.5733, 0.5971, 0.7299], ["O", 0.0463, 0.0072, 0.9621], ["Al", 0.3023, 0.6747, 0.8469], ["O", 0.1183, 0.593, 0.6755], ["O", 0.8667, 0.1764, 0.6295], ["O", 0.7866, 0.711, 0.8616], ["O", 0.1066, 0.9427, 0.759], ["Ca", 0.572, 0.6115, 0.8292], ["Al", 0.2639, 0.5232, 0.7835], ["Al", 0.0331, 0.2056, 0.6395], ["Ca", 0.3929, 0.3794, 0.7385], ["O", 0.4713, 0.1485, 0.8442], ["O", 0.8569, 0.7006, 0.7479], ["Al", 0.3347, 0.9719, 0.7115], ["Ca", 0.5193, 0.7505, 0.9085], ["Al", 0.112, 0.3831, 0.7418], ["O", 0.7425, 0.9291, 0.888], ["N", 0.1567, 0.3282, 0.9591], ["O", 0.3527, 0.1818, 0.6271], ["N", 0.2838, 0.6586, 0.8075], ["Al", 0.981, 0.1859, 0.7045], ["O", 0.9515, 0.0022, 0.715], ["O", 0.2342, 0.9774, 0.8678], ["O", 0.7041, 0.8665, 0.8291], ["O", 0.4872, 0.4984, 0.9624], ["O", 0.346, 0.79, 0.9037], ["O", 0.8449, 0.2259, 0.9679], ["O", 0.0749, 0.4099, 0.7765], ["Al", 0.0577, 0.7593, 0.7451], ["O", 0.6831, 0.8109, 0.6296], ["O", 0.14, 0.2353, 0.7343], ["Al", 0.7014, 0.7038, 0.7539], ["Al", 0.8302, 0.3471, 0.9013], ["O", 0.2798, 0.535, 0.7439], ["Al", 0.3517, 0.9308, 0.8867], ["O", 0.5187, 0.9859, 0.6281], ["Al", 0.7706, 0.9408, 0.7198], ["O", 0.3182, 0.631, 0.9594], ["O", 0.8022, 0.65, 0.9634], ["Al", 0.0997, 0.9666, 0.7968], ["N", 0.9871, 0.3516, 0.7146], ["Al", 0.2261, 0.9981, 0.9384], ["Al", 0.6477, 0.5174, 0.9479], ["O", 0.0723, 0.8697, 0.9125], ["Al", 0.1268, 0.1855, 0.8416], ["O", 0.9718, 0.5969, 0.7231], ["Al", 0.9884, 0.3099, 0.9444], ["O", 0.1857, 0.3673, 0.6279], ["Ca", 0.8609, 0.8351, 0.9339], ["O", 0.8143, 0.6374, 0.6268], ["O", 0.1917, 0.8472, 0.9598], ["O", 0.2894, 0.2828, 0.8617], ["Al", 0.9739, 0.4884, 0.6966], ["O", 0.1321, 0.5713, 0.8619], ["Ca", 0.2975, 0.6816, 0.7078], ["Al", 0.6704, 0.6522, 0.6404], ["N", 0.3199, 0.6697, 0.6311], ["Ca", 0.7223, 0.2177, 0.7375], ["Ca", 0.1879, 0.07, 0.6613], ["Al", 0.8913, 0.1076, 0.8884], ["Al", 0.8177, 0.5263, 0.7437], ["Al", 0.3677, 0.8621, 0.6446], ["O", 0.1959, 0.1314, 0.9166], ["O", 0.362, 0.1412, 0.9606], ["Ca", 0.6876, 0.304, 0.8141], ["Al", 0.2296, 0.7815, 0.7966], ["N", 0.9978, 0.0436, 0.8657], ["O", 0.2137, 0.1385, 0.8132], ["Ca", 0.1601, 0.6716, 0.9297], ["Al", 0.4961, 0.334, 0.6398], ["Al", 0.7095, 0.5601, 0.8849], ["O", 0.5116, 0.3734, 0.8197], ["O", 0.9773, 0.4374, 0.9259], ["Al", 0.4537, 0.2915, 0.853]]}, "structure_after_r2scan": {"lattice_angstrom": [[9.567, 5.524, 0.0], [-9.567, 5.524, 0.0], [0.0, 0.0, 47.601]], "sites_fractional": [["Ga", 0.998, 0.4978, 0.5854], ["Ga", 0.1692, 0.8319, 0.5907], ["Ga", 0.0029, 0.0052, 0.5902], ["Ga", 0.1732, 0.3394, 0.5886], ["Ga", 0.3348, 0.6695, 0.5912], ["Ga", 0.3311, 0.165, 0.5888], ["Ga", 0.4981, 0.4996, 0.589], ["Ga", 0.6685, 0.8308, 0.5914], ["Ga", 0.5042, 0.9993, 0.5904], ["Ga", 0.6621, 0.3309, 0.5865], ["Ga", 0.8333, 0.6656, 0.588], ["Ga", 0.8353, 0.166, 0.5911], ["N", 0.1672, 0.667, 0.5756], ["N", 0.3348, 0.9979, 0.5769], ["N", 0.169, 0.1707, 0.5752], ["N", 0.3351, 0.5054, 0.5755], ["N", 0.5029, 0.8321, 0.5766], ["N", 0.497, 0.3324, 0.5747], ["N", 0.6676, 0.666, 0.5757], ["N", 0.8324, 0.9983, 0.5767], ["N", 0.6692, 0.1661, 0.5766], ["N", 0.831, 0.4986, 0.5744], ["N", 0.0031, 0.835, 0.5778], ["N", 0.0012, 0.3315, 0.5758], ["Ga", 0.1682, 0.6678, 0.5348], ["Ga", 0.3338, 0.9997, 0.5354], ["Ga", 0.1671, 0.1674, 0.5347], ["Ga", 0.3336, 0.5012, 0.5348], ["Ga", 0.5006, 0.8327, 0.5356], ["Ga", 0.4989, 0.3334, 0.5343], ["Ga", 0.6663, 0.6671, 0.5349], ["Ga", 0.8327, 0.9993, 0.5356], ["Ga", 0.6672, 0.1657, 0.5351], ["Ga", 0.8327, 0.5001, 0.5338], ["Ga", 0.0011, 0.8342, 0.5355], ["Ga", 1.0, 0.3319, 0.5347], ["N", 0.0, 0.5, 0.5214], ["N", 0.1667, 0.8333, 0.5214], ["N", 0.0, 0.0, 0.5214], ["N", 0.1667, 0.3333, 0.5214], ["N", 0.3333, 0.6667, 0.5214], ["N", 0.3333, 0.1667, 0.5214], ["N", 0.5, 0.5, 0.5214], ["N", 0.6667, 0.8333, 0.5214], ["N", 0.5, 0.0, 0.5214], ["N", 0.6667, 0.3333, 0.5214], ["N", 0.8333, 0.6667, 0.5214], ["N", 0.8333, 0.1667, 0.5214], ["Ga", 0.0, 0.5, 0.4803], ["Ga", 0.1667, 0.8333, 0.4803], ["Ga", 0.0, 0.0, 0.4803], ["Ga", 0.1667, 0.3333, 0.4803], ["Ga", 0.3333, 0.6667, 0.4803], ["Ga", 0.3333, 0.1667, 0.4803], ["Ga", 0.5, 0.5, 0.4803], ["Ga", 0.6667, 0.8333, 0.4803], ["Ga", 0.5, 0.0, 0.4803], ["Ga", 0.6667, 0.3333, 0.4803], ["Ga", 0.8333, 0.6667, 0.4803], ["Ga", 0.8333, 0.1667, 0.4803], ["N", 0.1667, 0.6667, 0.4669], ["N", 0.3333, 1.0, 0.4669], ["N", 0.1667, 0.1667, 0.4669], ["N", 0.3333, 0.5, 0.4669], ["N", 0.5, 0.8333, 0.4669], ["N", 0.5, 0.3333, 0.4669], ["N", 0.6667, 0.6667, 0.4669], ["N", 0.8333, 1.0, 0.4669], ["N", 0.6667, 0.1667, 0.4669], ["N", 0.8333, 0.5, 0.4669], ["N", 0.0, 0.8333, 0.4669], ["N", 1.0, 0.3333, 0.4669], ["Ga", 0.1667, 0.6667, 0.4258], ["Ga", 0.3333, 1.0, 0.4258], ["Ga", 0.1667, 0.1667, 0.4258], ["Ga", 0.3333, 0.5, 0.4258], ["Ga", 0.5, 0.8333, 0.4258], ["Ga", 0.5, 0.3333, 0.4258], ["Ga", 0.6667, 0.6667, 0.4258], ["Ga", 0.8333, 1.0, 0.4258], ["Ga", 0.6667, 0.1667, 0.4258], ["Ga", 0.8333, 0.5, 0.4258], ["Ga", 0.0, 0.8333, 0.4258], ["Ga", 1.0, 0.3333, 0.4258], ["N", 0.0, 0.5, 0.4123], ["N", 0.1667, 0.8333, 0.4123], ["N", 0.0, 0.0, 0.4123], ["N", 0.1667, 0.3333, 0.4123], ["N", 0.3333, 0.6667, 0.4123], ["N", 0.3333, 0.1667, 0.4123], ["N", 0.5, 0.5, 0.4123], ["N", 0.6667, 0.8333, 0.4123], ["N", 0.5, 0.0, 0.4123], ["N", 0.6667, 0.3333, 0.4123], ["N", 0.8333, 0.6667, 0.4123], ["N", 0.8333, 0.1667, 0.4123], ["Ga", 0.0, 0.5, 0.3712], ["Ga", 0.1667, 0.8333, 0.3712], ["Ga", 0.0, 0.0, 0.3712], ["Ga", 0.1667, 0.3333, 0.3712], ["Ga", 0.3333, 0.6667, 0.3712], ["Ga", 0.3333, 0.1667, 0.3712], ["Ga", 0.5, 0.5, 0.3712], ["Ga", 0.6667, 0.8333, 0.3712], ["Ga", 0.5, 0.0, 0.3712], ["Ga", 0.6667, 0.3333, 0.3712], ["Ga", 0.8333, 0.6667, 0.3712], ["Ga", 0.8333, 0.1667, 0.3712], ["N", 0.1667, 0.6667, 0.3577], ["N", 0.3333, 1.0, 0.3577], ["N", 0.1667, 0.1667, 0.3577], ["N", 0.3333, 0.5, 0.3577], ["N", 0.5, 0.8333, 0.3577], ["N", 0.5, 0.3333, 0.3577], ["N", 0.6667, 0.6667, 0.3577], ["N", 0.8333, 1.0, 0.3577], ["N", 0.6667, 0.1667, 0.3577], ["N", 0.8333, 0.5, 0.3577], ["N", 0.0, 0.8333, 0.3577], ["N", 1.0, 0.3333, 0.3577], ["H", 0.3333, 1.0, 0.3363], ["H", 0.1667, 0.1667, 0.3363], ["H", 0.3333, 0.5, 0.3363], ["H", 0.5, 0.8333, 0.3363], ["H", 0.6667, 0.6667, 0.3363], ["H", 0.6667, 0.1667, 0.3363], ["H", 0.8333, 0.5, 0.3363], ["H", 0.0, 0.8333, 0.3363], ["H", 1.0, 0.3333, 0.3363], ["Ga", 0.9988, 0.4997, 0.0075], ["Ga", 0.1689, 0.8366, 0.9981], ["Ga", 0.0044, 0.9995, 0.0003], ["Ga", 0.1639, 0.3279, 0.9997], ["Ga", 0.3307, 0.6629, 0.9978], ["Ga", 0.337, 0.164, 0.9983], ["Ga", 0.4961, 0.5006, 0.0019], ["Ga", 0.6685, 0.8431, 0.9959], ["Ga", 0.5007, 0.001, 0.9991], ["Ga", 0.6615, 0.3305, 0.9969], ["Ga", 0.8295, 0.6669, 0.0005], ["Ga", 0.8319, 0.1709, 0.0046], ["N", 0.167, 0.6682, 0.0128], ["N", 0.3346, 0.9982, 0.0137], ["N", 0.1713, 0.1663, 0.0134], ["N", 0.3282, 0.4973, 0.0139], ["N", 0.498, 0.8316, 0.0116], ["N", 0.5001, 0.3338, 0.0131], ["N", 0.6635, 0.6732, 0.0129], ["N", 0.8365, 0.0023, 0.0132], ["N", 0.6626, 0.17, 0.0146], ["N", 0.8286, 0.4961, 0.0128], ["N", 0.9993, 0.83, 0.0133], ["N", 0.004, 0.3359, 0.0156], ["Ga", 0.1695, 0.6697, 0.0546], ["Ga", 0.334, 0.0002, 0.054], ["Ga", 0.1682, 0.1668, 0.0541], ["Ga", 0.3324, 0.4998, 0.0544], ["Ga", 0.5005, 0.8334, 0.0531], ["Ga", 0.4995, 0.3324, 0.054], ["Ga", 0.6658, 0.6687, 0.0539], ["Ga", 0.8334, 0.9984, 0.0542], ["Ga", 0.6644, 0.1673, 0.0548], ["Ga", 0.8299, 0.4987, 0.0548], ["Ga", 0.0006, 0.8331, 0.0541], ["Ga", 0.0015, 0.3327, 0.0561], ["N", 0.0, 0.5, 0.068], ["N", 0.1667, 0.8333, 0.068], ["N", 0.0, 0.0, 0.068], ["N", 0.1667, 0.3333, 0.068], ["N", 0.3333, 0.6667, 0.068], ["N", 0.3333, 0.1667, 0.068], ["N", 0.5, 0.5, 0.068], ["N", 0.6667, 0.8333, 0.068], ["N", 0.5, 0.0, 0.068], ["N", 0.6667, 0.3333, 0.068], ["N", 0.8333, 0.6667, 0.068], ["N", 0.8333, 0.1667, 0.068], ["Ga", 0.0, 0.5, 0.1091], ["Ga", 0.1667, 0.8333, 0.1091], ["Ga", 0.0, 0.0, 0.1091], ["Ga", 0.1667, 0.3333, 0.1091], ["Ga", 0.3333, 0.6667, 0.1091], ["Ga", 0.3333, 0.1667, 0.1091], ["Ga", 0.5, 0.5, 0.1091], ["Ga", 0.6667, 0.8333, 0.1091], ["Ga", 0.5, 0.0, 0.1091], ["Ga", 0.6667, 0.3333, 0.1091], ["Ga", 0.8333, 0.6667, 0.1091], ["Ga", 0.8333, 0.1667, 0.1091], ["N", 0.1667, 0.6667, 0.1226], ["N", 0.3333, 1.0, 0.1226], ["N", 0.1667, 0.1667, 0.1226], ["N", 0.3333, 0.5, 0.1226], ["N", 0.5, 0.8333, 0.1226], ["N", 0.5, 0.3333, 0.1226], ["N", 0.6667, 0.6667, 0.1226], ["N", 0.8333, 1.0, 0.1226], ["N", 0.6667, 0.1667, 0.1226], ["N", 0.8333, 0.5, 0.1226], ["N", 0.0, 0.8333, 0.1226], ["N", 1.0, 0.3333, 0.1226], ["Ga", 0.1667, 0.6667, 0.1637], ["Ga", 0.3333, 1.0, 0.1637], ["Ga", 0.1667, 0.1667, 0.1637], ["Ga", 0.3333, 0.5, 0.1637], ["Ga", 0.5, 0.8333, 0.1637], ["Ga", 0.5, 0.3333, 0.1637], ["Ga", 0.6667, 0.6667, 0.1637], ["Ga", 0.8333, 1.0, 0.1637], ["Ga", 0.6667, 0.1667, 0.1637], ["Ga", 0.8333, 0.5, 0.1637], ["Ga", 0.0, 0.8333, 0.1637], ["Ga", 1.0, 0.3333, 0.1637], ["N", 0.0, 0.5, 0.1771], ["N", 0.1667, 0.8333, 0.1771], ["N", 0.0, 0.0, 0.1771], ["N", 0.1667, 0.3333, 0.1771], ["N", 0.3333, 0.6667, 0.1771], ["N", 0.3333, 0.1667, 0.1771], ["N", 0.5, 0.5, 0.1771], ["N", 0.6667, 0.8333, 0.1771], ["N", 0.5, 0.0, 0.1771], ["N", 0.6667, 0.3333, 0.1771], ["N", 0.8333, 0.6667, 0.1771], ["N", 0.8333, 0.1667, 0.1771], ["Ga", 0.0, 0.5, 0.2182], ["Ga", 0.1667, 0.8333, 0.2182], ["Ga", 0.0, 0.0, 0.2182], ["Ga", 0.1667, 0.3333, 0.2182], ["Ga", 0.3333, 0.6667, 0.2182], ["Ga", 0.3333, 0.1667, 0.2182], ["Ga", 0.5, 0.5, 0.2182], ["Ga", 0.6667, 0.8333, 0.2182], ["Ga", 0.5, 0.0, 0.2182], ["Ga", 0.6667, 0.3333, 0.2182], ["Ga", 0.8333, 0.6667, 0.2182], ["Ga", 0.8333, 0.1667, 0.2182], ["N", 0.1667, 0.6667, 0.2317], ["N", 0.3333, 1.0, 0.2317], ["N", 0.1667, 0.1667, 0.2317], ["N", 0.3333, 0.5, 0.2317], ["N", 0.5, 0.8333, 0.2317], ["N", 0.5, 0.3333, 0.2317], ["N", 0.6667, 0.6667, 0.2317], ["N", 0.8333, 1.0, 0.2317], ["N", 0.6667, 0.1667, 0.2317], ["N", 0.8333, 0.5, 0.2317], ["N", 0.0, 0.8333, 0.2317], ["N", 1.0, 0.3333, 0.2317], ["H", 0.3333, 1.0, 0.2531], ["H", 0.1667, 0.1667, 0.2531], ["H", 0.3333, 0.5, 0.2531], ["H", 0.5, 0.8333, 0.2531], ["H", 0.6667, 0.6667, 0.2531], ["H", 0.6667, 0.1667, 0.2531], ["H", 0.8333, 0.5, 0.2531], ["H", 0.0, 0.8333, 0.2531], ["H", 1.0, 0.3333, 0.2531], ["Al", 0.3071, 0.9703, 0.8346], ["Al", 0.0971, 0.0452, 0.7325], ["Al", 0.1056, 0.9964, 0.8886], ["O", 0.6649, 0.3949, 0.7243], ["Al", 0.6553, 0.4336, 0.6899], ["O", 0.3816, 0.203, 0.7684], ["O", 0.0334, 0.0516, 0.627], ["O", 0.3925, 0.5944, 0.8606], ["O", 0.6124, 0.1454, 0.781], ["O", 0.9131, 0.4391, 0.8243], ["N", 0.916, 0.1288, 0.9261], ["O", 0.3859, 0.5535, 0.6807], ["Al", 0.1349, 0.6273, 0.6415], ["Al", 0.3407, 0.5152, 0.6449], ["Al", 0.4432, 0.0795, 0.7696], ["Al", 0.7942, 0.8704, 0.8582], ["Al", 0.7512, 0.8572, 0.7962], ["O", 0.3807, 0.0406, 0.9156], ["O", 0.6287, 0.8146, 0.6961], ["O", 0.3391, 0.9501, 0.795], ["Al", 0.3161, 0.4738, 0.9482], ["O", 0.3599, 0.8944, 0.6805], ["Al", 0.5522, 0.6349, 0.6965], ["O", 0.3359, 0.4847, 0.9125], ["Al", 0.7237, 0.0712, 0.9452], ["O", 0.624, 0.3416, 0.9572], ["Ca", 0.6845, 0.9878, 0.6599], ["O", 0.6575, 0.6057, 0.9169], ["Al", 0.3536, 0.4392, 0.8791], ["O", 0.6643, 0.6726, 0.79], ["O", 0.5537, 0.0396, 0.962], ["O", 0.075, 0.3008, 0.8342], ["Ca", 0.9629, 0.6419, 0.8548], ["O", 0.6561, 0.3498, 0.6256], ["Al", 0.0797, 0.1445, 0.9406], ["Al", 0.5172, 0.1517, 0.9404], ["O", 0.1205, 0.8399, 0.8192], ["O", 0.187, 0.811, 0.6306], ["O", 0.6812, 0.1798, 0.9202], ["O", 0.5153, 0.4355, 0.8738], ["O", 0.4625, 0.0501, 0.7336], ["O", 0.2154, 0.0424, 0.7074], ["O", 0.6962, 0.8974, 0.9578], ["Al", 0.9988, 0.3858, 0.8499], ["O", 0.055, 0.1819, 0.6747], ["O", 0.4979, 0.3124, 0.6755], ["O", 0.8825, 0.2558, 0.8759], ["O", 0.3474, 0.8477, 0.8518], ["O", 0.3293, 0.4115, 0.7873], ["Al", 0.348, 0.2725, 0.7981], ["O", 0.0594, 0.6625, 0.7768], ["O", 0.7705, 0.0816, 0.7055], ["O", 0.6682, 0.5974, 0.6769], ["O", 0.2069, 0.8032, 0.7293], ["Al", 0.8185, 0.4827, 0.6387], ["Al", 0.9689, 0.4819, 0.7892], ["O", 0.8086, 0.4185, 0.7722], ["N", 0.7933, 0.4636, 0.8826], ["O", 0.7168, 0.8681, 0.756], ["O", 0.9778, 0.5108, 0.6244], ["O", 0.8133, 0.449, 0.6746], ["N", 0.4913, 0.496, 0.6292], ["O", 0.9267, 0.9466, 0.8017], ["O", 0.5587, 0.5843, 0.7307], ["O", 0.0374, 0.9991, 0.9624], ["Al", 0.2843, 0.6611, 0.8472], ["O", 0.1081, 0.5847, 0.6762], ["O", 0.86, 0.1702, 0.6296], ["O", 0.7683, 0.6973, 0.8618], ["O", 0.0906, 0.9294, 0.7597], ["Ca", 0.5519, 0.5961, 0.8289], ["Al", 0.2458, 0.5093, 0.7844], ["Al", 0.0251, 0.198, 0.6403], ["Ca", 0.3748, 0.3695, 0.7401], ["O", 0.4551, 0.1342, 0.8455], ["O", 0.8426, 0.6882, 0.7483], ["Al", 0.3184, 0.9597, 0.7122], ["Ca", 0.5038, 0.7361, 0.9056], ["Al", 0.0951, 0.3702, 0.7424], ["O", 0.7278, 0.9176, 0.8885], ["N", 0.1465, 0.3181, 0.9594], ["O", 0.3477, 0.1776, 0.6271], ["N", 0.2653, 0.6447, 0.8083], ["Al", 0.9644, 0.1734, 0.7054], ["O", 0.9331, 0.9902, 0.7164], ["O", 0.2189, 0.9639, 0.8684], ["O", 0.6858, 0.8529, 0.8296], ["O", 0.4773, 0.4912, 0.9626], ["O", 0.3331, 0.78, 0.9045], ["O", 0.8365, 0.2185, 0.9681], ["O", 0.0575, 0.3962, 0.7772], ["Al", 0.0433, 0.7472, 0.7456], ["O", 0.6781, 0.8066, 0.6302], ["O", 0.1233, 0.2221, 0.7355], ["Al", 0.6878, 0.6912, 0.7546], ["Al", 0.8171, 0.3378, 0.9018], ["O", 0.2641, 0.5209, 0.7449], ["Al", 0.3373, 0.9187, 0.887], ["O", 0.5117, 0.98, 0.6287], ["Al", 0.7522, 0.9282, 0.7208], ["O", 0.3041, 0.6196, 0.9602], ["O", 0.7913, 0.6419, 0.9634], ["Al", 0.0817, 0.9525, 0.7974], ["N", 0.9729, 0.34, 0.715], ["Al", 0.2159, 0.9893, 0.9385], ["Al", 0.6373, 0.5088, 0.9477], ["O", 0.0607, 0.8593, 0.9136], ["Al", 0.1094, 0.171, 0.8421], ["O", 0.9587, 0.5851, 0.7236], ["Al", 0.9785, 0.3007, 0.9443], ["O", 0.1795, 0.3598, 0.6287], ["Ca", 0.8472, 0.8263, 0.9333], ["O", 0.8088, 0.6332, 0.6274], ["O", 0.1838, 0.8398, 0.9603], ["O", 0.272, 0.2691, 0.8622], ["Al", 0.9627, 0.4783, 0.6972], ["O", 0.1158, 0.5573, 0.8629], ["Ca", 0.2856, 0.67, 0.7092], ["Al", 0.6648, 0.648, 0.6412], ["N", 0.3144, 0.6639, 0.6319], ["Ca", 0.7044, 0.2058, 0.7388], ["Ca", 0.1838, 0.0681, 0.6621], ["Al", 0.8768, 0.0962, 0.8887], ["Al", 0.8048, 0.5141, 0.7442], ["Al", 0.3603, 0.8567, 0.6452], ["O", 0.1837, 0.1202, 0.9167], ["O", 0.3535, 0.1332, 0.9608], ["Ca", 0.6702, 0.2857, 0.8157], ["Al", 0.212, 0.7679, 0.7972], ["N", 0.9814, 0.0293, 0.8666], ["O", 0.197, 0.1238, 0.8141], ["Ca", 0.1445, 0.6623, 0.9294], ["Al", 0.4912, 0.3285, 0.6399], ["Al", 0.693, 0.5476, 0.8851], ["O", 0.4943, 0.3581, 0.8204], ["O", 0.9645, 0.4278, 0.9266], ["Al", 0.4367, 0.2773, 0.8536]]}, "definitions": "The barrier for holes is the channel's valence edge less the insulator's, and that for electrons is the insulator's conduction edge less the channel's. By our own rule, the glass's valence edge passes over one filled level for every 20 anions, which in oxides usually puts it 0.2 to 0.7 eV under the highest, and with nitrogen can put it further. Its conduction edge passes over up to as many empty levels that are spread over fewer than ten atoms.", "run_times": ["r²SCAN and HSE06 on the channel's crystal (4 atoms): 11 s on 16 vCPUs (Intel Xeon).", "melt, quench and vibrations of the glass with PET-MAD, 6 runs (126 atoms): 2,311 to 3,061 s each on 4 vCPUs (AMD EPYC).", "r²SCAN relaxation of the glass in the DFT code, 6 runs (126 atoms): 207 to 942 s each on 16 vCPUs (Intel Xeon).", "levels of the glass in the DFT code, once with HSE06 and twice with dielectric-dependent PBE0, 6 runs (126 atoms): 254 to 383 s each on 16 vCPUs (Intel Xeon).", "melt and quench of the insulator on the channel with PET-MAD, 10 runs (305 atoms): 667 to 3,592 s each on 16 vCPUs (AMD EPYC, Intel Xeon).", "r²SCAN relaxation of the stack in the DFT code, 10 runs (395 atoms): 414 to 1,340 s each on 16 vCPUs (Intel Xeon)."]}